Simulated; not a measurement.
{"formula": "Ag6GaAl", "space_group": "R-3", "property": "plasma frequency and Fermi velocity", "method": {"name": "r²SCAN", "program": "The DFT code and BoltzTraP2 26.3.1", "known_error": "In our tests on 28 metals, its plasma frequencies missed the measured ones by 13% in the median and were mostly too high, most of all in the magnets Fe and FeSn, at 1.7 and 2.6 times the measured."}, "notes": ["BoltzTraP2 interpolated the bands from 742 irreducible k-points. The sums over the Fermi surface are at 300 K, without spin–orbit coupling. The plasma frequency is Drude's, unscreened. All electrons are taken to have one mean free path λ, which isn't calculated. Correlations that make electrons heavier are left out."], "structure": {"cell": {"a": 7.498, "c": 8.643}, "sites": [["Ag", "18f", 0.0007, 0.3059, 0.2508], ["Ga", "3a", 0, 0, 0], ["Al", "3b", 0, 0, 0.5]], "relaxed_in": "r²SCAN", "starting_structure": "a calculated one from the Alexandria database"}, "values": {"plasma_frequency_eV": 6.04, "rms_fermi_velocity_1e5_m_per_s": 9.83, "resistivity_times_mean_free_path_1e-16_ohm_m2": 13.9, "lowest_plasma_frequency_eV": 5.84, "highest_plasma_frequency_eV": 6.14, "resistivity_times_mean_free_path_along_best_axis_1e-16_ohm_m2": 13.5, "resistivity_times_mean_free_path_along_worst_axis_1e-16_ohm_m2": 14.7}, "ground_state": {"method": "r²SCAN", "program": "dft", "energy_above_hull_meV_per_atom": 79, "magnetic_order": "none"}, "notes_on_the_results": {"notes": ["The plasma frequency is 6.14 eV in the ab plane and 5.84 along c, with a root mean square of 6.04. On their own k-mesh, these sums have 0.25 states per eV and atom at the Fermi level.", "The resistivity times λ is 13.5 × 10⁻¹⁶ Ω m² in the ab plane and 14.7 along c, with a harmonic mean of 13.9."]}, "run_times": {"this_property": ["r²SCAN single point with band energies (8 atoms, 324 k-points, bands at 112 k-points): 27 s on 4 vCPUs (Intel Xeon).", "r²SCAN single point with band energies, 4 runs (8 atoms, 324 k-points): from 13 s (bands at 250 k-points) to 37 s (bands at 742 k-points) on 16 vCPUs (Intel Xeon), summing to 87 s.", "BoltzTraP2, band interpolation and Boltzmann transport, 3 runs (8 atoms, 4 bands): from 10 s (112 irreducible k-points) to 10 s (742 irreducible k-points) on 4 vCPUs (Intel Xeon), summing to 30 s.", "Together these used 27 vCPU-minutes."]}}